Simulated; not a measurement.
{"formula": "Ce2ScB6C3", "space_group": "P6/mmm", "property": "orbital make-up of the electronic states", "method": {"name": "r²SCAN, with Löwdin's projections of the states", "program": "our DFT code", "known_error": "In our tests on 61 crystals, our DFT code and VASP agreed within 0.05 eV on a centre and 1 point on a share nine times in ten, but another choice of orbitals often changes a share by 10 to 60% of itself, and typically moves a centre by 0.1 eV, or by 0.3 for an early metal's d and 0.7 for a metal's p."}, "notes": ["Our DFT code projects the states on free atoms' orbitals, made orthogonal by Löwdin's method, and our own script averages over energy, so counts and shares are approximate.", "A shell's centre is the mean energy of the middle 80% of its filled states, over all its element's atoms, and its marks are the means around their 10% and 90% points. Its count includes its share of the bonds, so a formally empty shell has one too.", "Energies are from the Fermi level, and states are counted down to −12 eV, or −17 for Ce 5d, Sc 3d, B 2p and C 2p. A shell may have gaps between its marks, so its centre is a mean and needn't be a level. Weight in a distant band can pull a mark far out, and the centre too.", "Densities of states are of both spins, and are converged to about 5%, except beside narrow peaks and in dips. Those at the Fermi level are averaged over about 0.1 eV, so beside a steep edge they take in its tail.", "The rest of the states lies in shells that aren't named, such as most elements' outer s, or in no orbital, as between the atoms. Most metals' empty p shells aren't projected on, so their neighbours' counts and shares take in part of that weight.", "The d shells of Ce and Sc are wide enough to take in part of the neighbours' states, so their weight in the filled states and at the Fermi level can be too high.", "These states are calculated without spin–orbit coupling, which would split Ce 4f.", "The remaining notes are on the crystal's structure and ground state.", "r²SCAN leaves the 4f electron of trivalent Ce at the Fermi level, which can make an insulator a metal. A partly filled 4f shell has several states in r²SCAN, and a calculation can end in one that is up to 0.1 eV per atom above the lowest."], "values": {"filled_shells": {"Ce 5d": {"electrons_per_atom": 2.0, "centre_eV": -4.03, "lower_mark_eV": null, "upper_mark_eV": -0.9}, "Ce 4f": {"electrons_per_atom": 1.0, "centre_eV": -0.96, "lower_mark_eV": -3.5, "upper_mark_eV": -0.1}, "Sc 3d": {"electrons_per_atom": 1.7, "centre_eV": -2.95, "lower_mark_eV": -7.9, "upper_mark_eV": -0.5}, "B 2p": {"electrons_per_atom": 2.4, "centre_eV": -4.69, "lower_mark_eV": -10.0, "upper_mark_eV": -1.3}, "C 2p": {"electrons_per_atom": 3.1, "centre_eV": -4.65, "lower_mark_eV": -9.3, "upper_mark_eV": -1.4}}, "states_at_the_fermi_level_per_eV_per_atom": 0.42, "mean_states_per_eV_per_atom_in_ranges_from_the_fermi_level": {"−1.5 to 0 eV": 0.33, "−0.3 to 0 eV": 0.33, "0 to 0.3 eV": 0.5, "0 to 1.5 eV": 1.53}, "shares_at_the_fermi_level_percent": {"Ce 4f": 55, "B 2p": 13, "C 2p": 10, "Sc 3d": 10, "Ce 5d": 8, "the rest": 3}, "states_at_the_fermi_level_per_eV_per_atom_of_its_element": {"Ce 5d": 0.2, "Ce 4f": 1.39, "Sc 3d": 0.5, "B 2p": 0.11, "C 2p": 0.17}}, "structure": {"cell": {"a": 6.558, "c": 3.549}, "sites": [["Ce", "2c", "1/3", "2/3", 0], ["Sc", "1a", 0, 0, 0], ["B", "6k", 0.2735, 0, 0.5], ["C", "3g", 0.5, 0, 0.5]], "relaxed_in": "r²SCAN", "starting_structure": "a calculated one, made by putting other elements into a structure from the Materials Project or the Crystallography Open Database and relaxing it with the learned potential PET-OMat"}, "ground_state": {"method": "r²SCAN", "program": "our DFT code", "energy_above_hull_meV_per_atom": 0, "magnetic_order": "none"}, "notes_on_the_results": {"notes": ["Part of Ce 5d lies far down, among the s bands, which pull its lower mark down to −12.0 eV, so that isn't given as a value.", "Within 1.5 eV of the Fermi level the density of states, per eV and atom and averaged over about 0.1 eV, is highest (4.05) at +0.80 eV. It stays above half of that from +0.63 to +0.97 eV. Within 1.5 eV of the Fermi level it is lowest (0.23) at −0.60 eV."]}, "run_times": {"this_property": ["Our DFT code, r²SCAN single point with density of states (12 atoms, 360 k-points, 2,736-point k-mesh for the density of states): 21 s on 16 vCPUs (Intel Xeon)."]}}